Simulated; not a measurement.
{"formula": "MgCd4S5", "space_group": "R3m", "property": "orbital make-up of the electronic states", "method": {"name": "r²SCAN+rVV10, with Löwdin's projections of the states", "program": "our DFT code", "known_error": "In our tests on 61 crystals, our DFT code and VASP agreed within 0.05 eV on a centre and 1 point on a share nine times in ten, but another choice of orbitals often changes a share by 10 to 60% of itself, and typically moves a centre by 0.1 eV, or by 0.3 for an early metal's d and 0.7 for a metal's p."}, "notes": ["Our DFT code projects the states on free atoms' orbitals, made orthogonal by Löwdin's method, and our own script averages over energy, so counts and shares are approximate.", "A shell's centre is the mean energy of the middle 80% of its filled states, over all its element's atoms, and its marks are the means around their 10% and 90% points. Its count includes its share of the bonds, so a formally empty shell has one too.", "In our tests against measurement (in arXiv:1505.05245 and arXiv:2007.11150), r²SCAN put the d states of Zn and Cd 1.6 to 3.2 eV too high.", "Energies are from the valence-band top, and states are counted down to −17 eV. A shell may have gaps between its marks, so its centre is a mean and needn't be a level. Weight in a distant band can pull a mark far out, and the centre too.", "The shares of the highest filled and the lowest empty state are means over any states that are degenerate with them. Those within 0.3 eV can differ, since a flatter band nearby can outweigh that state.", "The remaining notes are on the crystal's structure and ground state.", "The gap in r²SCAN+rVV10 is typically 20 to 30% too narrow, by our tests."], "caution": "Some of these results are doubtful; see the notes after them.", "values": {"filled_shells": {"Cd 4d": {"electrons_per_atom": 10.0, "centre_eV": -7.53, "lower_mark_eV": -7.8, "upper_mark_eV": -6.9}, "S 3p": {"electrons_per_atom": 5.3, "centre_eV": -2.02, "lower_mark_eV": -4.5, "upper_mark_eV": -0.7}}, "shares_within_0.3_eV_of_the_valence_band_top_percent": {"S 3p": 91, "Cd 4d": 7, "the rest": 2}, "shares_within_0.3_eV_of_the_conduction_band_bottom_percent": {"S 3p": 9, "the rest": 90}, "shares_of_the_highest_filled_state_percent": {"S 3p": 91, "Cd 4d": 8, "the rest": 1}, "shares_of_the_lowest_empty_state_percent": {"S 3p": 2, "the rest": 98}}, "structure": {"cell": {"a": 4.108, "c": 50.327}, "sites": [["Mg", "3a", 0, 0, 0], ["Cd", "3a", 0, 0, 0.2], ["Cd", "3a", 0, 0, 0.398], ["Cd", "3a", 0, 0, 0.6008], ["Cd", "3a", 0, 0, 0.7991], ["S", "3a", 0, 0, 0.1497], ["S", "3a", 0, 0, 0.3476], ["S", "3a", 0, 0, 0.5506], ["S", "3a", 0, 0, 0.7488], ["S", "3a", 0, 0, 0.9516]], "relaxed_in": "r²SCAN+rVV10", "starting_structure": "a calculated one from the Alexandria database"}, "ground_state": {"method": "r²SCAN+rVV10", "program": "our DFT code", "energy_above_hull_meV_per_atom": 16, "magnetic_order": "none"}, "notes_on_the_results": {"notes": ["The rest of the states lies in shells that aren't named, such as most elements' outer s, or in no orbital, as between the atoms. At the conduction-band bottom it is so large that the named shells are a poor description. Most metals' empty p shells aren't projected on, so their neighbours' counts and shares take in part of that weight."]}, "run_times": {"this_property": ["Our DFT code, r²SCAN+rVV10 single point with density of states (10 atoms, 7×7×7 k-mesh, 16×16×16 k-mesh for the density of states): 44 s on 16 vCPUs (AMD EPYC)."]}}